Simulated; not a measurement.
{"formula": "Ra2YV3O8", "space_group": "Cmmm", "property": "band gap", "method": {"name": "HSE06, without phonons or spin–orbit coupling, but for the values that name the coupling", "program": "dft", "known_error": "In our tests on seven magnetic oxides of Ti or V, HSE06's gap was 0.9 to 2.2 eV wider than the measured one."}, "notes": ["Whether the gap is direct is judged in the zone of the magnetic cell, which is twice as large as the crystal's primitive cell and folds its bands.", "HSE06 can hold up moments and open a false gap in a compound that is really a metal, as many with one d electron or a mixed valence are.", "That is with the moments along c, and is only an estimate, since a magnet's band edges may be other states in the two methods.", "The remaining notes are on the crystal's structure and ground state.", "Nearly all the compounds of Ra from which the hull is built are copies of like elements' compounds, so a missing competing phase is likelier than usual.", "r²SCAN+U can choose the wrong magnetic order, or give one to a crystal that really has none.", "With a U, an order of the d orbitals can distort a crystal far more than it really does."], "caution": "The crystal's structure or ground state is in some doubt; see the notes after the results.", "structure": {"cell": {"a": 5.607, "b": 5.652, "c": 11.881}, "sites": [["Ra", "4k", 0, 0, 0.3314], ["Y", "2a", 0, 0, 0], ["V", "2c", 0.5, 0, 0.5], ["V", "4l", 0, 0.5, 0.1574], ["O", "4f", 0.25, 0.25, 0.5], ["O", "4l", 0, 0.5, 0.3127], ["O", "8m", 0.25, 0.25, 0.1166]], "relaxed_in": "r²SCAN+U (U = 1 eV on V)", "starting_structure": "a guess, made by putting other elements into another crystal's structure, with its cell estimated from like compounds, by learned potentials and a fit to DFT's volumes"}, "values": {"band_gap_eV": 1.18, "gap_type": "direct", "least_direct_gap_eV": 1.18, "band_gap_with_spin_orbit_eV": 1.18, "sizes_of_the_largest_moments_within_atomic_spheres_μB": {"V": 1.49}}, "ground_state": {"method": "r²SCAN+U", "program": "dft", "energy_above_hull_meV_per_atom": 77, "band_gap_eV": 0.16, "band_gap_with_spin_orbit_eV": 0.17, "magnetic_order": "antiferromagnetic"}, "notes_on_the_results": {"notes": ["Spin–orbit coupling doesn't change the gap in r²SCAN+U on this structure, and so is taken not to change HSE06's.", "The coupling changes the ground state's gap by at most a third, and on average narrows its direct gaps by under a third of the least one, so the bands are taken not to be inverted by it.", "The remaining notes are on the crystal's structure and ground state.", "The crystal's structure is within 0.1 Å of space group P4/mmm.", "The crystal's relaxation began in space group P4/mmm with 14 atoms in the primitive cell, and didn't keep that symmetry.", "The lowest calculated mixture of competing phases rests on the fitted energy of V, with which that metal's compounds are usually off by 0.1 eV for each of its atoms, and seldom by over 0.3. Alloys and other metal-rich compounds of V are left out in r²SCAN+U, and one of them might lower the mixture.", "The ground state's band edges weren't searched for again with spin–orbit coupling, so its gap with that may be too wide."]}, "run_times": {"this_property": ["HSE06 single point with band energies, 2 runs (28 atoms, 9 k-points, spin-polarised): 41 s (bands at 4 k-points) and 50 s (bands at 6 k-points) on 32 vCPUs (Intel Xeon)."]}}